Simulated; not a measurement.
{"formula": "Ag2ZnGa3", "space_group": "C2/m", "property": "electric field gradients and quadrupole couplings", "method": {"name": "r²SCAN", "program": "dft", "known_error": "In our tests on 74 crystals, 83 quadrupole couplings of various elements lay typically 10% from the measured ones, and within 25% four times in five, though small ones can be far off."}, "notes": ["The gradients are for atoms at rest. Vzz is the tensor's principal value of largest size. A coupling is the size of eQVzz/h, for the isotope's tabulated quadrupole moment Q (Stone, IAEA, INDC(NDS)-0833, 2021). A site's number counts its element's sites in the structure's order."], "caution": "Some of these results are doubtful; see the notes after them.", "structure": {"cell": {"a": 5.212, "b": 8.938, "c": 8.799, "beta": 101.57}, "sites": [["Ag", "2a", 0, 0, 0], ["Ag", "2d", 0, 0.5, 0.5], ["Ag", "4g", 0, 0.3347, 0], ["Zn", "4h", 0, 0.1665, 0.5], ["Ga", "4i", 0.2445, 0, 0.7456], ["Ga", "8j", 0.2503, 0.1689, 0.2539]], "relaxed_in": "r²SCAN", "starting_structure": "a calculated one from the Alexandria database"}, "values": {"sites": {"Ag1": {"Vzz_1e21_V_per_m2": -1.59, "asymmetry": 0.16}, "Ag2": {"Vzz_1e21_V_per_m2": -3.55, "asymmetry": 0.13}, "Ag3": {"Vzz_1e21_V_per_m2": -1.78, "asymmetry": 0.5}, "Zn": {"Vzz_1e21_V_per_m2": -3.82, "asymmetry": 0.1, "isotope": "67Zn", "quadrupole_coupling_size_MHz": 11.3, "highest_NQR_line_MHz": 3.38}, "Ga1": {"Vzz_1e21_V_per_m2": -5.46, "asymmetry": 0.11, "Vzz_axis": "at 39° to its shortest bond (to Zn)", "isotope": "69Ga", "quadrupole_coupling_size_MHz": 22.6, "highest_NQR_line_MHz": 11.3}, "Ga2": {"Vzz_1e21_V_per_m2": -5.56, "asymmetry": 0.06, "Vzz_axis": "at 39° to its shortest bond (to Zn)", "isotope": "69Ga", "quadrupole_coupling_size_MHz": 23.0, "highest_NQR_line_MHz": 11.5}}}, "ground_state": {"method": "r²SCAN", "program": "dft", "energy_above_hull_meV_per_atom": 78, "magnetic_order": "none"}, "notes_on_the_results": {"notes": ["By Löwdin's projections, Ga1's p orbital along the axis of Vzz holds 1.01 electrons, and the two across it 0.68 each on average; Ga2's p orbital along the axis of Vzz holds 1.01 electrons, and the two across it 0.68 each on average. These counts move charge from anions to cations, so they compare only between sites with like neighbours, and to about 0.03 electron. In our tests such counts followed large changes of a gradient, but not always those of about 10%.", "At Ag1, Ag2, Ag3 and Zn, a coarser mesh of k-points may change the gradient by up to a quarter, or by 0.04 × 10²¹ V/m² where it is small."]}, "run_times": {"this_property": ["r²SCAN single point with electric field gradients, 2 runs (12 atoms): 14 s (480 k-points) and 23 s (1,008 k-points) on 16 vCPUs (AMD EPYC).", "r²SCAN single point (12 atoms, 480 k-points): 22 s on 16 vCPUs (AMD EPYC).", "Together these used 16 vCPU-minutes."]}}